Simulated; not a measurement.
{"formula": "InSnIBr4", "space_group": "C2/m", "property": "relaxed structure and formation energy", "method": {"name": "r²SCAN+rVV10", "program": "dft", "known_error": "On layered crystals in our tests, it missed measured formation enthalpies by 0.08 eV per atom and volumes by 1.9% on average. Its competing phases and elements may have used any of our builds. Put on one zero, their energies agreed within 0.13 meV per atom in nine of ten, but about one magnetic run in fifty ended in another state."}, "notes": ["A learned potential took the relaxation's first steps, and DFT finished it. No distortion of lower symmetry was looked for, except any that an order of spins or orbitals brings, so the crystal may be unstable against one.", "The values with spin–orbit coupling rest on a further run, with no atom moved. All the others leave it out.", "The hull is built from a list of measured and predicted phases of these elements, in the same method. Most of those were relaxed by a learned potential and then loosely by DFT, which in a few left the potential's cell as it was.", "A label such as Br1 counts that element's sites, in the structure's order.", "Our list of phases has no other structure of this formula, so none was compared.", "The gap of a halide in r²SCAN+rVV10 is typically 25 to 35% too narrow, by our tests."], "structure": {"cell": {"a": 12.19, "b": 9.663, "c": 10.199, "beta": 111.15}, "sites": [["In", "4i", 0.1417, 0, 0.3502], ["Sn", "4i", 0.4357, 0, 0.7703], ["I", "4i", 0.3283, 0, 0.9873], ["Br", "4i", 0.1579, 0, 0.604], ["Br", "4i", 0.3549, 0, 0.3792], ["Br", "8j", 0.0214, 0.1952, 0.1995]], "relaxed_in": "r²SCAN+rVV10", "before_relaxation": {"source": "a calculated one from the Alexandria database", "space_group": "C2/m", "cell": {"a": 13.533, "b": 9.896, "c": 10.594, "beta": 114.86}, "sites": [["In", "4i", 0.1543, 0, 0.3542], ["Sn", "4i", 0.4184, 0, 0.7695], ["I", "4i", 0.3448, 0, 0.9943], ["Br", "4i", 0.1652, 0, 0.6018], ["Br", "4i", 0.35, 0, 0.3883], ["Br", "8j", 0.0359, 0.1967, 0.2113]]}}, "values": {"formation_energy_eV_per_atom": -0.779, "energy_above_hull_meV_per_atom": 92, "cohesive_energy_eV_per_atom": 2.71, "band_gap_eV": 2.4, "gap_is_direct": false, "least_direct_gap_eV": 2.43, "density_g_per_cm3": 4.03, "volume_Å3_per_atom": 40.02, "magnetic_order": "none", "formation_energy_with_spin_orbit_eV_per_atom": -0.771, "band_gap_with_spin_orbit_eV": 2.33, "least_direct_gap_with_spin_orbit_eV": 2.37, "dimensions_of_bonding": 2, "is_polar": false, "nearest_neighbours_Å": {"In–Br": 2.51, "Sn–I": 2.95}, "neighbours": {"In": "4 Br (1 at 2.51, 1 at 2.52 and 2 at 2.54 Å) [InBr₄ tetrahedron, angles 96 to 116°]", "Sn": "2 I at 2.95 and 3.04 Å and 4 Br (2 at 2.99, 1 at 3.19 and 1 at 3.41 Å) [1 more Br at 3.75 Å]", "I": "2 Sn at 2.95 and 3.04 Å (94° apart)", "Br1": "1 In at 2.52 Å and 1 Sn at 3.19 Å (In–Br–Sn 103°)", "Br2": "1 In at 2.51 Å and 1 Sn at 3.41 Å (In–Br–Sn 149°)", "Br3": "1 In at 2.54 Å and 1 Sn at 2.99 Å (In–Br–Sn 129°)"}, "lowest_mixture_of_other_formulas": [{"formula": "InBr3", "space_group": "C2/m", "share_of_atoms": 0.571, "formation_energy_eV_per_atom": -1.007, "structure_is_from": "the Materials Project"}, {"formula": "SnIBr", "space_group": "Pnma", "share_of_atoms": 0.429, "formation_energy_eV_per_atom": -0.689, "structure_is_from": "the Materials Project"}], "energy_above_that_mixture_meV_per_atom": 92}, "notes_on_the_results": {"notes": ["Through its 4 Br, In shares corners with 4 Sn. Through its 2 I and 4 Br, Sn shares an edge with 1 Sn, and corners with 4 In.", "The strongest bonds, judged by their lengths, form layers, and the shortest contact between those is Sn–Br at 3.41 Å.", "The formation energy is relative to fcc In, grey Sn, solid I₂ and solid Br₂.", "No moments survive from a start with parallel spins.", "The band gap is indirect, from the zone-boundary point k = (0.5, 0.5, −0.5) to a point near k = (0, 0.57, 0.5). At their nearest, the two edges' k-points lie 0.28 Å⁻¹ apart. The least direct gap lies at a point near k = (0, 0.54, 0.5). Here k is in the reciprocal axes of the conventional cell."]}, "run_times": {"relaxation_and_ground_state": ["The learned potential PET-MAD, first guess at the structure, which DFT may not use (14 atoms): 13 s on 4 vCPUs (AMD EPYC).", "r²SCAN+rVV10 single point, 2 runs (14 atoms): 10 s (12 k-points) and 31 s (18 k-points, spin-polarised) on 4 vCPUs (Intel Xeon).", "r²SCAN+rVV10 relaxation, 2 runs (14 atoms): 13 s (75 k-points, 2 steps) and 22 s (18 k-points, 10 steps) on 16 vCPUs (Intel Xeon).", "r²SCAN+rVV10 single point with band energies, 2 runs (14 atoms, 18 k-points): 10 s (bands at 44 k-points) and 10 s (bands at 19 k-points) on 16 vCPUs (Intel Xeon).", "r²SCAN+rVV10 single point with band energies (14 atoms, 18 k-points, bands at 10 k-points): 22 s on 4 vCPUs (Intel Xeon).", "r²SCAN+rVV10+SOC single point with band energies (14 atoms, 12 k-points, bands at 14 k-points): 15 s on 16 vCPUs (Intel Xeon).", "Together these used 24 vCPU-minutes."]}}